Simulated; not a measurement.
{"fragment": "Al(CH3)Cl", "formula": "AlCH3Cl", "face": "Al₃Ta(110)", "about": "Part of a network of reactions for the thermal atomic layer deposition of Al3Ta on itself. The slab was cut from the crystal at rev-vdW-DF2's lattice (a = 3.846, c = 8.550 Å), and is 8.1 Å thick, with its lowest 57% of atoms held and Al outermost. In rev-vdW-DF2 it had the lowest surface energy of 23 endings of 9 low-index faces that aren't polar, each in its smallest cell, at chemical potentials midway between those of the film's equilibria with its two neighbouring solids. In rev-vdW-DF2's tests of this slab with Cl, CO and an adatom, a finer k-mesh than the energies' moved an energy of adsorption by up to 0.01 eV (0.7%), a wider cell (where the site was the same) by 0.01 eV (0.6%), and more held layers by 0.04 eV (2.3%), where the percentages are of those energies' mean size.", "method": "Plane-wave PAW DFT. rev-vdW-DF2 made the structures and vibrations, from starts that learned potentials proposed, and r²SCAN+rVV10, optB88-vdW and RPBE are single points on those structures. optB88-vdW is close kin to rev-vdW-DF2, so their agreement shows little, and RPBE has no dispersion, so it binds large fragments too weakly. A star marks what is adsorbed. Each fragment is alone in its cell on a clean face, where a film that grows is crowded and rough. Energies are electronic, with no zero-point energy unless they say so. The slab is Al66Ta18, with its lowest 48 atoms held, in a cell of 1.40 nm² by 25 Å, with a dipole correction. Its k-mesh is 2×2 shifted for structures and 3×3 for energies, which are extrapolated from a Gaussian smearing of 0.2 eV. Each energy had a search for lower electronic states. rev-vdW-DF2's also tested for a magnet, and the other methods have spin only where it found one. Free molecules and solids were relaxed in rev-vdW-DF2 too, in cells and meshes of their own, and each method has one cutoff for them and the slab. Atoms count as bonded within 1.22 times the sum of their covalent radii plus 0.1 Å, and hollows of different stacking aren't told apart. Wavenumbers are with the slab held still, so by the reduced mass the stretch of a bond to one of its atoms is too low, by up to about half where that atom is much the lighter.", "search": "The learned potential PET-MAD relaxed 112 starts, which were made by docking it at random sites. It then tried 64 changes to the lowest. Another learned potential relaxed 144 more starts. DFT relaxed 4 of the proposed structures.", "known_errors": ["Against 9 binding energies of H, O and small molecules on Ru, Rh and Ir, derived from measurements, the mean absolute error was 0.33 eV (29% of the mean size) in rev-vdW-DF2, 0.49 (43%) in r²SCAN+rVV10, 0.33 (29%) in optB88-vdW and 0.29 (25%) in RPBE. In rev-vdW-DF2, all of them were too strong. RPBE's error is mostly that of NH₃ and two alkanes, which it binds too weakly or not at all. In rev-vdW-DF2, 7 differences between them of over 0.2 eV (0.61 on average) were 25% off, and 100% had the right sign. So rev-vdW-DF2 missed our pass mark (0.2 eV and 25%, with differences under 50% off and 85% right in sign). Trends between faces are barely tested. No measured case had a halogen, a precursor or a large ligand, or was on Mo or a compound.", "In all 26 whole reactions that were checked against tabulated enthalpies (of metal halides, carbonyls and RuO₄), all four methods put the way from the gaseous precursor to the film too far uphill, by a mean 1.6 to 1.9 eV a molecule (47% to 57% of the mean size). Their spread doesn't show this error, and how it's shared among the steps is unknown.", "A random 75 early fragments were searched again, about three times as hard and from another seed. In rev-vdW-DF2 that found a state over 0.1 eV lower (3% of a mean formation energy) in 6 of them, by at most 0.8 eV. The larger ones among them had had about 50 to 65 starts on PET-MAD, where later ones have 112."], "first_starts_that_became_something_else_on_PET-MAD": {"AlCl* + CH3*": 2, "Al(CH3)* + Cl*": 1}, "formation_energy_eV": {"reaction": "Al(solid) + CH4(g) + HCl(g) → Al(CH3)Cl* + H2(g)", "rev-vdW-DF2": -1.45, "r²SCAN+rVV10": -1.51, "optB88-vdW": -1.6, "RPBE": -0.86, "range": "0.74 eV, 55% of their mean size (0.15 eV without RPBE)", "signs": "agree"}, "in_rev-vdW-DF2": {"bonded": "Al to 4 Al and 1 Ta; Cl to 1 Al", "bonds_to_the_slab_Å": {"Al1–Ta(s)": [2.69], "Al1–Al(s)": [2.87, 2.96, 2.99, 3.09], "Cl6–Al(s)": [2.41]}, "own_bonds_Å": {"Al1–C2": 1.97, "C2–H3": 1.1, "C2–H4": 1.1, "C2–H5": 1.1, "Al1–Cl6": 2.36}, "bader_charge_e": -0.32, "bader_charges_e": {"Al1": 1.28, "C2": -0.72, "H3": 0.01, "H4": 0.01, "H5": -0.01, "Cl6": -0.88}, "work_function_eV": {"clean": 4.01, "with_it": 4.11}, "d_band_centre_of_the_bonded_atoms_when_clean_eV": 0.47, "largest_move_of_a_slab_atom_Å": 0.11, "wavenumbers_cm-1": "50 56 76 85 131 157 172 219 299 611 617 654 1173 1389 1391 2924 2997 3004", "structure_Å": "Al1 0.00 0.00 1.46; C2 0.97 0.60 3.06; H3 1.23 -0.26 3.70; H4 0.34 1.28 3.66; H5 1.91 1.14 2.83; Cl6 -1.53 -1.51 2.43; Ta(s) -0.15 0.07 -1.23; Al(s) -1.53 2.25 0.01; Al(s) 1.25 -2.10 -0.04; Al(s) 1.23 2.28 -0.04; Al(s) -1.57 -2.10 0.09"}, "run_times": ["a search for a fragment's poses with the learned potential PET-MAD (90 atoms): 545 s on 16 vCPUs (Intel Xeon).", "relaxations with a learned potential, and not DFT (90 atoms): 35 s on one shared H100.", "rev-vdW-DF2 relaxation of a slab, 5 runs (84 to 90 atoms): 35 to 167 s each on 16 vCPUs (AMD EPYC, Intel Xeon).", "rev-vdW-DF2 single point on a slab, with a search for lower electronic states, 3 runs (84 to 90 atoms): 18 to 260 s each on 16 vCPUs (AMD EPYC).", "r²SCAN+rVV10 single point on a slab, with a search for lower electronic states, 2 runs (84 to 90 atoms): 126 to 137 s each on 16 vCPUs (AMD EPYC).", "optB88-vdW single point on a slab, with a search for lower electronic states, 2 runs (84 to 90 atoms): 29 to 222 s each on 16 vCPUs (AMD EPYC, Intel Xeon).", "RPBE single point on a slab, with a search for lower electronic states, 2 runs (84 to 90 atoms): 28 to 33 s each on 16 vCPUs (AMD EPYC).", "rev-vdW-DF2 force constants of an adsorbate by finite differences in the DFT code (90 atoms): 439 s on 16 vCPUs (AMD EPYC)."]}